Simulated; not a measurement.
{"formula": "SrTiO3", "space_group": "P4mm", "property": "point defect", "of": {"defect": "Sr vacancy"}, "method": {"name": "r²SCAN supercell at one k-point, searched from several starting structures in PBEsol, corrected for its size, and set against HSE06's band edges", "program": "VASP 6.6.1, with our DFT code for the band edges and the permittivity, and pydefect 0.10.1 for the correction", "known_error": "This sort of defect wasn't checked systematically, but donors' levels deeper than 0.1 eV were 0.4 eV from measured ones on average, and anion vacancies' 0.6 eV; formation energies were 0.5 eV off for Schottky and Frenkel pairs, nearly all in halides, and a like calculation of neutral oxygen vacancies was 0.8 eV off."}, "notes": ["Charges from +2 to −2 were calculated, in a supercell of 60 atoms whose images lie 9.6 Å apart. There, at one mean-value k-point, away from Γ, VASP relaxed 32 defect structures with PBEsol, and then, with r²SCAN, the best at each charge that the defect held. A relaxation stops, often at its first step in the second functional, once it is predicted to gain under 4 meV more in the first or 8 meV in the second, and that gain is counted. One that runs out of steps may have up to 50 meV left. The size correction (after Kumagai and Oba) uses a static permittivity taken as 109 to over 200 by axis. In our DFT code's perturbation theory with r²SCAN a polar vibration is imaginary, at 51i cm⁻¹, so the crystal has no static permittivity of its own, and that vibration is taken as real and very soft.", "At a charge of 0 or above, the vacancy's holes can bond the anions around it in many ways. So further starting structures brought those anions together, or moved one towards the empty site. The most promising new structures, if any, were also relaxed in r²SCAN, and count where it finds them clearly lower. A still lower one isn't ruled out.", "The remaining notes are on the crystal's structure and ground state.", "The gap in r²SCAN is typically 20 to 30% too narrow, by our tests."], "caution": "Some of these results are doubtful; see the notes after them.", "values": {"host_band_gap_eV": 3.36, "stable_charges": null, "transition_levels": [{"charges": "+2/+1", "above_valence_band_eV": 0.39, "below_conduction_band_eV": 2.97}, {"charges": "+1/0", "above_valence_band_eV": null, "below_conduction_band_eV": null}, {"charges": "0/-2", "above_valence_band_eV": null, "below_conduction_band_eV": null}], "formation_energy_with_fermi_level_at_valence_band_top_eV": {"+2": 2.77, "+1": 3.16, "0": null, "-2": 4.44}, "formation_energy_with_fermi_level_in_mid_gap_eV": 1.08, "growth_for_these_energies": {"favours_the_defect": "most", "chemical_potentials_from_elements_at_0_K_eV": {"Sr": -6.19}, "in_equilibrium_with": ["O₂ gas at 1000 K and 1 bar", "solid TiO₂ from the Materials Project"]}, "opposite_growth": {"chemical_potentials_from_elements_at_0_K_eV": {"Sr": -0.82}, "in_equilibrium_with": ["solid Sr₄Ti₃O₁₀ from the Materials Project", "solid Ti₂O from the Materials Project"], "adds_to_formation_energy_eV": 5.37}, "unpaired_electrons": {"+2": 0, "+1": 1, "0": 0, "-2": 0}}, "structure": {"cell": {"a": 3.904, "c": 3.922}, "sites": [["Sr", "1a", 0, 0, 0], ["Ti", "1b", 0.5, 0.5, 0.4965], ["O", "1b", 0.5, 0.5, 0.0161], ["O", "2c", 0.5, 0, 0.516]], "relaxed_in": "r²SCAN", "starting_structure": "a calculated one from the Open Quantum Materials Database"}, "ground_state": {"method": "r²SCAN", "program": "our DFT code", "energy_above_hull_meV_per_atom": 0, "magnetic_order": "none"}, "notes_on_the_results": {"notes": ["By its imaginary polar vibration the perfect crystal would distort at 0 K, and these numbers are for the undistorted form.", "Aligned by the mean electrostatic potential, HSE06's valence-band top lies 0.70 eV below r²SCAN's, and its conduction-band bottom 0.41 eV above r²SCAN's, whose gap is 2.25 eV with the supercell's settings. Unless it is said below, a deep level stays put while those edges move, so its depth changes by that edge's shift.", "At a charge of −2, its 12 nearest O (at first 2.72 to 2.81 Å away) move about 0.1 Å outwards. At a charge of +1, with one unpaired electron and 75% of the atoms' spin on two O, one O atom nearby moves 1.4 Å towards the site, and then has 1 O at 1.35 Å. At a charge of +2, one O atom nearby moves 1.9 Å towards the site, and then has 2 O at 1.48 Å.", "At a charge of 0 it or the atoms near it can rearrange, but the best such structure that was found misses being stable by 0.19 eV where it comes nearest: one O atom nearby moves 1.4 Å towards the site, and then has 1 O at 1.49 Å.", "The following capture's numbers are only for information, and aren't settled, since the energy of one of its two charges isn't. At a charge of +1 the defect can capture an electron from the conduction-band bottom, which frees 2.73 eV. The atoms then move, by 10.5 amu^½ Å in mass-weighted distance, and give 1.22 eV to phonons, so the emission peaks at 1.52 eV. Of that relaxation, 0.39 eV is the correction for the cell's size, mostly for the ions' polarisation beyond it. The motion and its forces are only those within the cell. By the forces that set off that motion, the phonons' mean energy is 88 meV, and so the Huang–Rhys factor is 14. That makes the band 0.77 eV wide at half its height in the cold, and 0.80 eV at 300 K. The two states' parabolas cross 0.47 eV up, which is the classical barrier to capture without light. Any error in HSE06's gap passes into these energies. This capture is at the level (+1/0), 0.62 eV above the valence-band top and 2.73 eV below the conduction-band bottom. That isn't among the levels above, since the state at a charge of 0 misses being stable by 0.19 eV where it comes nearest. In that state, one O atom nearby moves 1.4 Å towards the site, and then has 1 O at 1.49 Å.", "The closed shell at a charge of 0 came out unstable beside a stable open one, from whose structure it wasn't started. So a lower form or spin of it may have been missed, and its energy and levels aren't settled.", "These numbers aren't settled, and are only for information. The charges that came out stable are +2, +1 and −2. With the Fermi level at the valence-band top, the formation energy came out at 3.78 eV at a charge of 0. Counted from the valence-band top, the runs put the level (+1/−2) at 0.43 eV.", "With the Fermi level at the valence-band top, the formation energy is 4.27 eV at a charge of −1. By these runs that charge is never stable.", "O₂ is taken as no richer than at 1000 K and 1 bar, and all else is at 0 K. With the Fermi level less than 1.14 eV below the conduction-band bottom its energy is below zero, so it would form until it had pushed the Fermi level back.", "The level (+2/+1) lies inside r²SCAN's own valence band, and would leave the gap if it moved with that edge to HSE06's. Only the nearest neighbours are listed, so longer bonds may be left out. In such a compound of Ti, HSE06's gap may be too wide as well as too narrow, and the levels' depths err with it. The edges' error also passes into the formation energies of charged states, and of those with a shallow or localised carrier."]}, "run_times": {"this_property": ["Our DFT code, r²SCAN single point, 2 runs (5 atoms): 5 s (128 k-points) and 13 s (588 k-points) on 4 vCPUs.", "Our DFT code, HSE06 single point with band energies (5 atoms, 128 k-points, bands at 2 k-points): 11 s on 16 vCPUs (AMD EPYC).", "Our DFT code, r²SCAN single point with band energies (5 atoms, 384 k-points, bands at 4 k-points): 6 s on 4 vCPUs (AMD EPYC).", "Our DFT code, r²SCAN DFPT Γ-point phonons, permittivity and Born charges with their ground state (5 atoms, 250 k-points, further k-points of its own for the field's response): 21 s on 4 vCPUs (AMD EPYC).", "pydefect, finite-size charge corrections, 38 runs: 2 to 7 s each on 4 vCPUs (AMD EPYC), summing to 1.9 min.", "Its runs, timed or not, include those on the perfect crystal, and any on an element, but not those behind its hull of competing phases."]}}